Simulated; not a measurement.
{"formula": "Ba2MgAg4Al3", "space_group": "P-4m2", "property": "orbital make-up of the electronic states", "method": {"name": "r²SCAN, with Löwdin's projections of the states", "program": "our DFT code", "known_error": "In our tests on 61 crystals, our DFT code and VASP agreed within 0.05 eV on a centre and 1 point on a share nine times in ten, but another choice of orbitals often changes a share by 10 to 60% of itself, and typically moves a centre by 0.1 eV, or by 0.3 for an early metal's d and 0.7 for a metal's p."}, "notes": ["Our DFT code projects the states on free atoms' orbitals, made orthogonal by Löwdin's method, and our own script averages over energy, so counts and shares are approximate.", "A shell's centre is the mean energy of the middle 80% of its filled states, over all its element's atoms, and its marks are the means around their 10% and 90% points. Its count includes its share of the bonds, so a formally empty shell has one too.", "Energies are from the Fermi level, and states are counted down to −12 eV, or −17 for Ba 5p and Al 3p. A shell may have gaps between its marks, so its centre is a mean and needn't be a level. Weight in a distant band can pull a mark far out, and the centre too.", "Densities of states are of both spins, and are converged to about 5%, except beside narrow peaks and in dips. Those at the Fermi level are averaged over about 0.1 eV, so beside a steep edge they take in its tail.", "The rest of the states lies in shells that aren't named, such as most elements' outer s, or in no orbital, as between the atoms. Most metals' empty p shells aren't projected on, so their neighbours' counts and shares take in part of that weight.", "The empty d shell of Ba is projected on for the shares, and not for the counts.", "The d shell of Ba is wide enough to take in part of the neighbours' states, so its weight at the Fermi level can be too high.", "These states are calculated without spin–orbit coupling, which would split Ba 5p."], "structure": {"cell": {"a": 4.787, "c": 10.607}, "sites": [["Ba", "2g", 0, 0.5, 0.2554], ["Mg", "1a", 0, 0, 0], ["Ag", "1c", 0.5, 0.5, 0.5], ["Ag", "1d", 0, 0, 0.5], ["Ag", "2g", 0, 0.5, 0.8684], ["Al", "1b", 0.5, 0.5, 0], ["Al", "2g", 0, 0.5, 0.6146]], "relaxed_in": "r²SCAN", "starting_structure": "a calculated one from the Alexandria database"}, "values": {"filled_shells": {"Ba 5p": {"electrons_per_atom": 6.0, "centre_eV": -13.64, "lower_mark_eV": -13.7, "upper_mark_eV": -13.2}, "Ag 4d": {"electrons_per_atom": 9.8, "centre_eV": -5.26, "lower_mark_eV": -5.9, "upper_mark_eV": -4.7}, "Al 3p": {"electrons_per_atom": 2.8, "centre_eV": -2.03, "lower_mark_eV": -5.7, "upper_mark_eV": -0.2}}, "states_at_the_fermi_level_per_eV_per_atom": 0.73, "mean_states_per_eV_per_atom_in_ranges_from_the_fermi_level": {"−1.5 to 0 eV": 0.45, "−0.3 to 0 eV": 0.63, "0 to 0.3 eV": 0.56, "0 to 1.5 eV": 0.47}, "shares_at_the_fermi_level_percent": {"Al 3p": 51, "Ba 5d": 28, "Ag 4d": 4, "the rest": 16}, "states_at_the_fermi_level_per_eV_per_atom_of_its_element": {"Ba 5d": 1.02, "Ag 4d": 0.079, "Al 3p": 1.24}}, "ground_state": {"method": "r²SCAN", "program": "our DFT code", "energy_above_hull_meV_per_atom": 73, "magnetic_order": "none"}, "notes_on_the_results": {"notes": ["Within 1.5 eV of the Fermi level the density of states, per eV and atom and averaged over about 0.1 eV, is highest (0.73) at −0.05 eV. It stays above half of that from −1.13 to +1.18 eV. Within 1.5 eV of the Fermi level it is lowest (0.27) at −1.40 eV."]}, "run_times": {"this_property": ["Our DFT code, r²SCAN single point with density of states, 2 runs (10 atoms, 256 k-points, 1,372-point k-mesh for the density of states): 34 to 42 s each on 16 vCPUs (AMD EPYC).", "Of these, the runs added for the analysis of the shells (methods run: r²SCAN) used 9.1 vCPU-minutes.", "Of these, the runs added for the analysis of the Fermi level (methods run: r²SCAN) used 11 vCPU-minutes.", "A calculation may also rest on runs that weren't added for it."]}}